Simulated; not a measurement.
{"formula": "Fr3Fe2Cl8", "space_group": "C2/m", "property": "magnetic ground state among collinear orders", "method": {"name": "r²SCAN+U+rVV10 (U = 2.5 eV on Fe)", "program": "dft", "known_error": "On oxides and halides with a U in our tests, it told rightly whether a magnet has a net moment or is an antiferromagnet in 158 of 184, missed measured ordered moments by 0.3 μB on average, and gave an order to 10 of 11 that really have none."}, "notes": ["The moments are spins alone, and a site's is that within a sphere whose radius is about 0.4 of its atom's shortest bond.", "A label such as Cl2 counts that element's sites, in the structure's order.", "The values with spin–orbit coupling rest on a further run, with no atom moved and the spins started along c. All the others leave it out.", "Nearly all the compounds of Fr from which the hull is built are copies of like elements' compounds, so a missing competing phase is likelier than usual.", "With a U, an order of the d orbitals can distort a crystal far more than it really does."], "caution": "Some of these results are doubtful; see the notes after them.", "values": {"magnetic_order": "ferromagnetic", "kind_of_order_is_decided_in_this_method": false, "net_moment_μB_per_formula_unit": 9.0, "magnetisation_T": 0.24, "site_moments_μB": {"Fe": 3.73, "Cl2": 0.09, "Cl1": 0.09, "Cl3": 0.09}, "spin_polarisation_at_fermi_level_percent": -100, "whole_band_gap_of_the_insulating_spin_eV": 5.24, "with_spin_orbit": {"sizes_of_spin_moments_μB": {"Fe": 3.72}, "net_spin_moment_μB_per_formula_unit": 8.99}, "without_it_on_the_same_k_points": {"sizes_of_spin_moments_μB": {"Fe": 3.73}, "net_spin_moment_μB_per_formula_unit": 9.0}, "list_of_orders": [{"order": "parallel spins", "energy_meV_per_magnetic_atom": 0}, {"order": "spins opposed in none of the Fe–Fe pairs at 5.21 Å, none at 5.95 Å and half at 6.01 Å", "energy_meV_per_magnetic_atom": 0.6}, {"order": "spins opposed in none of the Fe–Fe pairs at 5.21 Å, all at 5.95 Å and all at 6.01 Å", "energy_meV_per_magnetic_atom": 0.7}, {"order": "spins opposed in none of the Fe–Fe pairs at 5.21 Å, none at 5.95 Å and all at 6.01 Å", "energy_meV_per_magnetic_atom": 0.9}, {"order": "spins opposed in all of the Fe–Fe pairs at 5.21 Å, none at 5.95 Å and none at 6.01 Å", "energy_meV_per_magnetic_atom": 2.6}]}, "structure": {"cell": {"a": 12.608, "b": 7.226, "c": 10.323, "beta": 113.19}, "sites": [["Fr", "2a", 0, 0, 0], ["Fr", "4i", 0.2072, 0, 0.6218], ["Fe", "4i", 0.4092, 0, 0.2257], ["Cl", "4i", 0.2668, 0, 0.3066], ["Cl", "4i", 0.3302, 0, 0.9888], ["Cl", "8j", 0.0216, 0.2496, 0.3122]], "relaxed_in": "r²SCAN+U+rVV10 (U = 2.5 eV on Fe)", "starting_structure": "a guess, made by putting other elements into another crystal's structure, with its cell estimated from like compounds, by learned potentials and a fit to DFT's volumes"}, "ground_state": {"method": "r²SCAN+U+rVV10", "program": "dft", "energy_above_hull_meV_per_atom": 47}, "notes_on_the_results": {"notes": ["By their coarse meshes of k-points, the list's energies can be several meV off.", "The polarisation is averaged over about 0.1 eV, and is negative since it favours the minority spin.", "The crystal's relaxation began in space group R-3m with 13 atoms in the primitive cell, and didn't keep that symmetry.", "The magnetic order is undecided, since the lowest states are too close to rank with confidence. One of them has opposed spins and no net moment, and the values are for another.", "This is the lowest state found from 13 collinear starts. The list's distances and energies, per Fe, are from rougher runs with fewer k-points, on the structure relaxed from parallel spins. With the full k-points, and relaxed only where that promised a gain, the best other state lies 0.6 meV per Fe higher. The list leaves out further states, from +0.9 up.", "The electrons with a U may settle in several states, and this is the lowest that a search found in this cell. The orbitals with a U have less symmetry than the starting structure, and the atoms were free to follow. A run that starts from free atoms' orbitals, with high parallel spins, ends instead in another metallic state. Before DFT's relaxation, which may have begun from a structure that a learned potential had relaxed, that lies 31 meV per atom above the lowest state that a search of the orbitals finds.", "It is a half-metal, with its gap in the majority spin.", "The crystal comes out as a metal with its U, which suits insulators: a U favours moments, and an order of charges or orbitals that would open a gap can be missed."]}}